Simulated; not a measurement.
{"formula": "Ga2TeS4", "space_group": "I4/m", "property": "point defect", "of": {"defect": "As on S's site"}, "method": {"name": "r²SCAN+rVV10 supercell at one k-point, searched from several starting structures in PBEsol, corrected for its size, and set against HSE06's band edges", "program": "VASP 6.6.1, with our DFT code for the band edges and the permittivity, and pydefect 0.10.1 for the correction", "known_error": "Twenty-four acceptors' levels were 0.26 eV from measured ones on average, and mostly too deep, and localised holes were up to 0.8 eV too deep; formation energies were 0.5 eV off for Schottky and Frenkel pairs, nearly all in halides, and a like calculation of neutral oxygen vacancies was 0.8 eV off."}, "notes": ["Charges from +1 to −1 were calculated, in a supercell of 56 atoms whose images lie 11.9 Å apart. There, at one mean-value k-point, away from Γ, VASP relaxed nine defect structures with PBEsol, and then, with r²SCAN+rVV10, the best at each charge that the defect held. A relaxation stops, often at its first step in the second functional, once it is predicted to gain under 4 meV more in the first or 8 meV in the second, and that gain is counted. One that runs out of steps may have up to 50 meV left. The size correction (after Kumagai and Oba) uses a static permittivity of 8 to 21 by axis.", "The remaining notes are on the crystal's structure and ground state.", "The gap in r²SCAN+rVV10 is typically 20 to 30% too narrow, by our tests."], "caution": "Some of these results are doubtful; see the notes after them.", "structure": {"cell": {"a": 7.246, "c": 6.138}, "sites": [["Ga", "4d", 0, 0.5, 0.25], ["Te", "2a", 0, 0, 0], ["S", "8h", 0.1662, 0.333, 0]], "relaxed_in": "r²SCAN+rVV10", "starting_structure": "a calculated one from the Alexandria database"}, "values": {"host_band_gap_eV": 2.59, "stable_charges": [1, 0, -1], "transition_levels": [{"charges": "+1/0", "above_valence_band_eV": null, "below_conduction_band_eV": null}, {"charges": "0/-1", "above_valence_band_eV": 0.61, "below_conduction_band_eV": 1.98, "kind": "hole localised at the defect"}], "formation_energy_with_fermi_level_at_valence_band_top_eV": {"+1": 1.92, "0": 2.09, "-1": 2.7}, "formation_energy_with_fermi_level_in_mid_gap_eV": 1.4, "growth_for_these_energies": {"favours_the_defect": "most", "chemical_potentials_from_elements_at_0_K_eV": {"As": -0.43, "S": 0.0}, "in_equilibrium_with": ["the phases into which the crystal would decompose, in its place", "elemental S", "solid As₂S₃ from the Materials Project"]}, "unpaired_electrons": {"+1": 0, "0": 1, "-1": 0}}, "ground_state": {"method": "r²SCAN+rVV10", "program": "our DFT code", "energy_above_hull_meV_per_atom": 8, "magnetic_order": "none"}, "notes_on_the_results": {"notes": ["Aligned by the mean electrostatic potential, HSE06's valence-band top lies 0.35 eV below r²SCAN+rVV10's, and its conduction-band bottom 0.20 eV above r²SCAN+rVV10's, whose gap is 2.03 eV with the supercell's settings. These values leave out spin–orbit coupling, which hardly changes the ground state's gap. Unless it is said below, a deep level stays put while those edges move, so its depth changes by that edge's shift.", "The level (+1/0) isn't settled, since if the localised hole comes out too deep, it comes out too near the valence band. The crossing (+1/−1) doesn't depend on that, and lies 0.39 eV above the valence-band top. At the level (0/−1) the hole is localised on a single Te (one with 1 As and 2 S neighbours). Its energy is taken from the orbital that it empties, in the distorted cell with that orbital filled, since r²SCAN would spread it out, and moves with the valence-band top from r²SCAN to HSE06. In our tests holes that spread this far over their neighbours came out 0.2 to 0.3 eV too deep in a cell of the usual size.", "At a charge of −1, it has 2 Ga at 2.40 Å and 1 Te at 2.61 Å, where S had 2 Ga at 2.30 Å and 1 Te at 2.70 Å, and lies 0.3 Å off the site. At a charge of +1, it has 2 Ga at 2.46 to 2.49 Å and 1 Te at 2.60 Å, where S had 2 Ga at 2.30 Å and 1 Te at 2.70 Å. At a charge of 0 the defect has the localised hole. 47% of its orbital is on one Te, with 12% on one S and 9% on one As nearby. The Te's bond to As, of 2.61 Å, hardly changes, and its 2 bonds to S, of 2.69 to 2.73 Å, shorten by 0.01 Å. The Te moves 0.35 Å out of the plane of those three.", "These energies put the crystal 8 meV per atom above its competing phases of other formulas, which is within the functional's error, so it is taken as level with them, which narrows the chemical potentials' range or fixes them.", "The following capture's numbers are only for information, and aren't settled, since the carrier is loosely trapped, and in GaN such a one's emission came out 0.8 eV too low. At a charge of 0 the defect can capture an electron from the conduction-band bottom, which frees 1.98 eV. The atoms then move, by 4.5 amu^½ Å in mass-weighted distance, and give 0.49 eV to phonons, so the emission peaks at 1.49 eV. Of that relaxation, 0.14 eV is the correction for the cell's size, mostly for the ions' polarisation beyond it. The motion and its forces are only those within the cell. By the forces that set off that motion, the phonons' mean energy is 22 meV, and so the Huang–Rhys factor is 22. That makes the band 0.24 eV wide at half its height in the cold, and 0.39 eV at 300 K. The two states' parabolas cross 1.1 eV up, which is the classical barrier to capture without light. Any error in HSE06's gap passes into these energies.", "These numbers aren't settled, and are only for information. Counted from the valence-band top, the runs put the level (+1/0) at 0.17 eV.", "The charge 0 is stable by only 0.22 eV, which is within this method's error, so it may not be stable at all. Only the nearest neighbours are listed, so longer bonds may be left out. HSE06 often makes so wide a gap too narrow, by a few tenths of an eV or, in the widest, by over 2 eV, so levels may lie further from one edge or both than is given, and one just inside the true gap may be missed. The edges' error also passes into the formation energies of charged states, and of those with a shallow or localised carrier."]}, "run_times": {"this_property": ["Our DFT code, r²SCAN single point, 2 runs (7 atoms): 8 s (4×4×4 k-mesh) and 10 s (256 k-points) on 4 vCPUs (AMD EPYC).", "Our DFT code, r²SCAN single point with band energies, 4 runs (7 atoms, 4×4×4 k-mesh): from 7 s (bands at 36 k-points) to 12 s (bands at 79 k-points) on 4 vCPUs (AMD EPYC), summing to 35 s.", "Our DFT code, HSE06 single point with band energies (7 atoms, 4×4×4 k-mesh, bands at 4 k-points): 46 s on 16 vCPUs (AMD EPYC).", "Our DFT code, r²SCAN single point with band energies (7 atoms, 108 k-points, bands at 4 k-points): 7 s on 4 vCPUs (AMD EPYC).", "Our DFT code, r²SCAN DFPT Γ-point phonons, permittivity and Born charges with their ground state (7 atoms, 96 k-points, further k-points of its own for the field's response): 15 s on 16 vCPUs (AMD EPYC).", "pydefect, finite-size charge corrections, 37 runs: 2 to 5 s each on 4 vCPUs, summing to 2.0 min.", "Its runs, timed or not, include those on the perfect crystal, and any on an element, but not those behind its hull of competing phases."]}}